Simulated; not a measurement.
{"formula": "La3Pt2In3", "space_group": "P-62m", "property": "relaxed structure and formation energy", "method": {"name": "r²SCAN", "program": "our DFT code", "known_error": "On alloys and other crystals with few anions or none in our tests, it missed measured formation enthalpies by 0.05 eV per atom and volumes by 1.5% on average. Its competing phases and elements may have used any of our builds. Put on one zero, their energies agreed within 0.13 meV per atom in nine of ten, but about one magnetic run in fifty ended in another state."}, "notes": ["A learned potential took the relaxation's first steps, and DFT finished it. No distortion of lower symmetry was looked for, except any that an order of spins or orbitals brings, so the crystal may be unstable against one.", "The values with spin–orbit coupling rest on a further run, with no atom moved. All the others leave it out. In our tests on six compounds, our DFT code and VASP differed by 0.01 eV per atom on average in the coupling's effect on the formation energy.", "The hull is built from a list of measured and predicted phases of these elements, in the same method. Most of those were relaxed by a learned potential and then loosely by DFT, which in a few left the potential's cell as it was.", "In our tests the cohesive energies of 22 transition metals missed by 0.4 eV per atom on average, and a compound carries its elements' errors in proportion.", "The states at the Fermi level are averaged over about 0.1 eV.", "The formation energy is relative to double hcp La, fcc Pt and tetragonal In.", "Our list of phases has no other structure of this formula, so none was compared."], "values": {"formation_energy_eV_per_atom": -0.959, "energy_above_hull_meV_per_atom": 42, "cohesive_energy_eV_per_atom": 4.75, "band_gap_eV": 0.0, "states_at_fermi_level_per_eV_per_atom": 0.65, "unenhanced_sommerfeld_coefficient_mJ_per_K2_per_mol_of_atoms": 1.54, "density_g_per_cm3": 9.03, "volume_Å3_per_atom": 26.47, "magnetic_order": "none", "formation_energy_with_spin_orbit_eV_per_atom": -0.942, "band_gap_with_spin_orbit_eV": 0.0, "states_at_fermi_level_with_spin_orbit_per_eV_per_atom": 0.66, "dimensions_of_bonding": 3, "is_polar": false, "nearest_neighbours_Å": {"La–Pt": 3.07, "In–In": 3.11}, "neighbours": {"La": "4 Pt at 3.07 Å, 6 In (2 at 3.41 and 4 at 3.48 Å) and 2 La at 3.92 Å", "Pt": "6 La at 3.07 Å and 3 In at 3.14 Å", "In": "2 In at 3.11 Å, 2 Pt at 3.14 Å and 6 La (2 at 3.41 and 4 at 3.48 Å)"}, "shortest_distances_of_other_pairs_Å": {"Pt–Pt": 3.92}, "lowest_mixture_of_other_formulas": [{"formula": "LaPtIn", "space_group": "P-62m", "share_of_atoms": 0.6, "formation_energy_eV_per_atom": -1.104, "structure_is_from": "the Materials Project"}, {"formula": "La11Pt4In9", "space_group": "Cmmm", "share_of_atoms": 0.3, "formation_energy_eV_per_atom": -0.903, "structure_is_by_analogy": true}, {"formula": "La3In5", "space_group": "Cmcm", "share_of_atoms": 0.1, "formation_energy_eV_per_atom": -0.686, "structure_is_by_analogy": true}], "energy_above_that_mixture_meV_per_atom": 42}, "structure": {"cell": {"a": 7.902, "c": 3.916}, "sites": [["La", "3f", 0.4192, 0, 0], ["Pt", "2d", "1/3", "2/3", 0.5], ["In", "3g", 0.7727, 0, 0.5]], "relaxed_in": "r²SCAN", "before_relaxation": {"source": "a calculated one from the Alexandria database", "space_group": "P-62m", "cell": {"a": 7.927, "c": 3.916}, "sites": [["La", "3f", 0.4191, 0, 0], ["Pt", "2d", "1/3", "2/3", 0.5], ["In", "3g", 0.7715, 0, 0.5]]}}, "notes_on_the_results": {"notes": ["The relaxed crystal is itself among the listed phases, one from Alexandria.", "No lower state came from starting with parallel or opposed spins."]}, "run_times": {"relaxation_and_ground_state": ["The learned potential PET-MAD, first guess at the structure, which DFT may not use (8 atoms): 18 s on 4 vCPUs (AMD EPYC).", "Our DFT code, r²SCAN single point, 11 runs: from 8 s (8 atoms, 250 k-points, light settings) to 28 s (16 atoms, 5×5×5 k-mesh, spin-polarised, light settings) on 4 vCPUs (AMD EPYC), summing to 3.2 min.", "Our DFT code, r²SCAN single point, 3 runs (16 atoms, spin-polarised, light settings): from 21 s (5×5×5 k-mesh) to 39 s (162 k-points) on 16 vCPUs, summing to 89 s.", "Our DFT code, r²SCAN relaxation (8 atoms, 250 k-points, 4 steps): 16 s on 4 vCPUs (AMD EPYC).", "Our DFT code, r²SCAN relaxation (8 atoms, 637 k-points, 5 steps): 16 s on 16 vCPUs (AMD EPYC).", "Our DFT code, r²SCAN single point with band energies (8 atoms, 250 k-points, bands at 128 k-points): 13 s on 16 vCPUs (AMD EPYC).", "Our DFT code, r²SCAN single point with density of states (8 atoms, 128 k-points, 1,024-point k-mesh for the density of states): 24 s on 4 vCPUs (AMD EPYC).", "Our DFT code, r²SCAN+SOC single point with density of states (8 atoms, 128 k-points, 1,024-point k-mesh for the density of states): 29 s on 16 vCPUs (AMD EPYC).", "Together these used 56 vCPU-minutes."]}}